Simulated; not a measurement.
{"formula": "BaSeS2", "space_group": "C2/c", "property": "Bader charges", "method": {"name": "r²SCAN+rVV10, with Bader's analysis of the density", "program": "our DFT code", "known_error": "In our tests on over 100 crystals, our DFT code's and VASP's mean charges of an element differed by 0.01 e in the median, and by about 0.3 e at most, in perchlorates, where our DFT code's match a calculation with all the electrons."}, "notes": ["A Bader charge is not an oxidation state: in a salt it's usually smaller, and in an alloy it also counts how the atoms share the space.", "Our own script averages the atoms' charges, and gives any maximum of the density on a bond between two like atoms of a non-metal or metalloid to those atoms."], "caution": "The crystal's structure or ground state is in some doubt; see the notes after the results.", "values": {"mean_charges_e": {"Ba": 1.47, "Se": -0.01, "S": -0.73}, "mean_basin_volumes_Å3": {"Ba": 26.5, "Se": 26.6, "S": 28.9}}, "structure": {"cell": {"a": 6.628, "b": 9.557, "c": 7.097, "beta": 80.9}, "sites": [["Ba", "4e", 0, 0.1974, 0.25], ["Se", "4e", 0, 0.7988, 0.25], ["S", "8f", 0.2366, 0.0676, 0.5749]], "relaxed_in": "r²SCAN+rVV10", "starting_structure": "a calculated one from the Alexandria database"}, "ground_state": {"method": "r²SCAN+rVV10", "program": "our DFT code", "energy_above_hull_meV_per_atom": 90, "magnetic_order": "none"}, "notes_on_the_results": {"notes": ["The remaining notes are on the crystal's structure and ground state.", "The crystal's relaxation moved far from the starting structure.", "The crystal lies 90 meV per atom above another structure of this formula, one from OQMD in space group P-42_1m.", "At its size, the gap in r²SCAN+rVV10 is typically 20 to 40% too narrow, by our tests, and can be under half the real one."]}, "run_times": {"this_property": ["Our DFT code, r²SCAN+rVV10 single point with Bader charges (8 atoms, 192 k-points): 22 s on 4 vCPUs (AMD EPYC)."]}}